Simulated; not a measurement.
{"formula": "Ba(OH)Br·2H2O", "space_group": "P4/nmm", "property": "infrared spectrum", "method": {"name": "r²SCAN+rVV10, from the harmonic vibrations at Γ and the Born charges, with the response to a field in r²SCAN", "program": "dft", "known_error": "In our tests of r²SCAN on 200 measured infrared and Raman lines of 41 crystals, half of the frequencies were within 1.6% and nine in ten within 7%, soft ones worst, but no intensity was compared with a measurement."}, "notes": ["By symmetry, the optical modes are 7A1g + 3B1g + B2g + 9Eg, seen in Raman spectra alone; 6A2u + 8Eu, seen in infrared spectra alone; and A1u + A2g + B1u + 3B2u, seen in neither.", "Only a few kinds of bond are examined in naming a mode's motion, so it may also stretch others.", "The lines are at their harmonic, transverse frequencies. Stability away from Γ wasn't calculated. Intensities are areas, averaged over directions and for a mole of the formula as it's written. A relative one has the largest as 100, and is null where symmetry forbids the line. Brackets give the direction of the field that is absorbed. Only the main shares of the kinetic energy are given.", "The remaining notes are on the crystal's structure and ground state.", "The gap in r²SCAN+rVV10 is typically 20 to 30% too narrow, by our tests."], "caution": "Some of these results are doubtful; see the notes after them.", "structure": {"origin_choice": 2, "cell": {"a": 4.551, "c": 11.561}, "sites": [["Ba", "2c", 0.25, 0.25, 0.1933], ["O", "2c", 0.25, 0.25, 0.5614], ["O", "4f", 0.75, 0.25, 0.331], ["H", "2c", 0.25, 0.25, 0.4783], ["H", "8i", 0.25, 0.5707, 0.6178], ["Br", "2c", 0.25, 0.25, 0.9015]], "relaxed_in": "r²SCAN+rVV10", "starting_structure": "a measured one, of the deuterated compound, from the Crystallography Open Database"}, "values": {"infrared_active_lines": 14, "strongest_line_cm-1": 2766, "its_intensity_km_per_mol": 7857, "total_intensity_km_per_mol": 12805, "highest_polar_longitudinal_frequency_cm-1": 3839, "lines": [{"frequency_cm-1": 35, "symmetry": "Eg", "relative_intensity": null, "raman_active": true, "kinetic_energy": "Ba 65%, Br 18%, O 16%"}, {"frequency_cm-1": 78, "symmetry": "A1g", "relative_intensity": null, "raman_active": true, "kinetic_energy": "Ba 71%, O 22%"}, {"frequency_cm-1": 92, "symmetry": "Eu (⊥ c)", "relative_intensity": 0, "raman_active": false, "kinetic_energy": "Br 66%, O 20%"}, {"frequency_cm-1": 106, "symmetry": "Eg", "relative_intensity": null, "raman_active": true, "kinetic_energy": "Br 82%"}, {"frequency_cm-1": 106, "symmetry": "Eu (⊥ c)", "relative_intensity": 1, "raman_active": false, "kinetic_energy": "O 59%, Ba 30%"}, {"frequency_cm-1": 107, "symmetry": "A1g", "relative_intensity": null, "raman_active": true, "kinetic_energy": "Br 94%"}, {"frequency_cm-1": 114, "symmetry": "A2u (∥ c)", "relative_intensity": 0, "raman_active": false, "kinetic_energy": "Br 69%, Ba 28%"}, {"frequency_cm-1": 128, "symmetry": "Eg", "relative_intensity": null, "raman_active": true, "kinetic_energy": "O 76%, Ba 16%"}, {"frequency_cm-1": 171, "symmetry": "A2u (∥ c)", "relative_intensity": 1, "raman_active": false, "kinetic_energy": "O 72%, Ba 20%"}, {"frequency_cm-1": 193, "symmetry": "Eu (⊥ c)", "relative_intensity": 1, "raman_active": false, "kinetic_energy": "O 85%", "motion": "shifts H₂O groups"}, {"frequency_cm-1": 202, "symmetry": "Eg", "relative_intensity": null, "raman_active": true, "kinetic_energy": "O 91%", "motion": "shifts H₂O groups"}, {"frequency_cm-1": 213, "symmetry": "A1g", "relative_intensity": null, "raman_active": true, "kinetic_energy": "O 69%, Ba 24%"}, {"frequency_cm-1": 254, "symmetry": "B2u", "relative_intensity": null, "raman_active": false, "kinetic_energy": "O 91%", "motion": "shifts H₂O groups"}, {"frequency_cm-1": 256, "symmetry": "B1g", "relative_intensity": null, "raman_active": true, "kinetic_energy": "O 91%", "motion": "shifts H₂O groups"}, {"frequency_cm-1": 291, "symmetry": "Eg", "relative_intensity": null, "raman_active": true, "kinetic_energy": "O 73%, H 27%", "motion": "shifts H₂O groups"}, {"frequency_cm-1": 300, "symmetry": "Eu (⊥ c)", "relative_intensity": 3, "raman_active": false, "kinetic_energy": "O 75%, H 25%", "motion": "shifts H₂O groups"}, {"frequency_cm-1": 391, "symmetry": "A1g", "relative_intensity": null, "raman_active": true, "kinetic_energy": "O 94%"}, {"frequency_cm-1": 393, "symmetry": "A2u (∥ c)", "relative_intensity": 0, "raman_active": false, "kinetic_energy": "O 93%"}, {"frequency_cm-1": 403, "symmetry": "Eu (⊥ c)", "relative_intensity": 4, "raman_active": false, "kinetic_energy": "H 76%, O 24%", "motion": "turns OH groups"}, {"frequency_cm-1": 445, "symmetry": "Eg", "relative_intensity": null, "raman_active": true, "kinetic_energy": "H 79%, O 21%", "motion": "turns OH groups"}, {"frequency_cm-1": 888, "symmetry": "Eu (⊥ c)", "relative_intensity": 16, "raman_active": false, "kinetic_energy": "H 94%", "motion": "turns H₂O groups"}, {"frequency_cm-1": 889, "symmetry": "A2g", "relative_intensity": null, "raman_active": false, "kinetic_energy": "H 100%", "motion": "turns H₂O groups"}, {"frequency_cm-1": 891, "symmetry": "A1u", "relative_intensity": null, "raman_active": false, "kinetic_energy": "H 100%", "motion": "turns H₂O groups"}, {"frequency_cm-1": 963, "symmetry": "Eg", "relative_intensity": null, "raman_active": true, "kinetic_energy": "H 95%", "motion": "turns H₂O groups"}, {"frequency_cm-1": 1006, "symmetry": "Eg", "relative_intensity": null, "raman_active": true, "kinetic_energy": "H 96%", "motion": "turns H₂O groups"}, {"frequency_cm-1": 1046, "symmetry": "Eu (⊥ c)", "relative_intensity": 0, "raman_active": false, "kinetic_energy": "H 98%", "motion": "turns H₂O groups"}, {"frequency_cm-1": 1161, "symmetry": "B1u", "relative_intensity": null, "raman_active": false, "kinetic_energy": "H 100%", "motion": "turns H₂O groups"}, {"frequency_cm-1": 1175, "symmetry": "B2g", "relative_intensity": null, "raman_active": true, "kinetic_energy": "H 100%", "motion": "turns H₂O groups"}, {"frequency_cm-1": 1591, "symmetry": "B1g", "relative_intensity": null, "raman_active": true, "kinetic_energy": "H 95%", "motion": "bends H₂O groups"}, {"frequency_cm-1": 1627, "symmetry": "B2u", "relative_intensity": null, "raman_active": false, "kinetic_energy": "H 95%", "motion": "bends H₂O groups"}, {"frequency_cm-1": 1704, "symmetry": "A2u (∥ c)", "relative_intensity": 2, "raman_active": false, "kinetic_energy": "H 95%", "motion": "bends H₂O groups"}, {"frequency_cm-1": 1716, "symmetry": "A1g", "relative_intensity": null, "raman_active": true, "kinetic_energy": "H 95%", "motion": "bends H₂O groups"}, {"frequency_cm-1": 2766, "symmetry": "Eu (⊥ c)", "relative_intensity": 100, "raman_active": false, "kinetic_energy": "H 90%", "motion": "stretches O–H antisymmetrically"}, {"frequency_cm-1": 2766, "symmetry": "Eg", "relative_intensity": null, "raman_active": true, "kinetic_energy": "H 90%", "motion": "stretches O–H antisymmetrically"}, {"frequency_cm-1": 2845, "symmetry": "B2u", "relative_intensity": null, "raman_active": false, "kinetic_energy": "H 96%", "motion": "stretches O–H symmetrically"}, {"frequency_cm-1": 2848, "symmetry": "B1g", "relative_intensity": null, "raman_active": true, "kinetic_energy": "H 96%", "motion": "stretches O–H symmetrically"}, {"frequency_cm-1": 3114, "symmetry": "A2u (∥ c)", "relative_intensity": 32, "raman_active": false, "kinetic_energy": "H 96%", "motion": "stretches O–H symmetrically"}, {"frequency_cm-1": 3119, "symmetry": "A1g", "relative_intensity": null, "raman_active": true, "kinetic_energy": "H 96%", "motion": "stretches O–H symmetrically"}, {"frequency_cm-1": 3837, "symmetry": "A2u (∥ c)", "relative_intensity": 0, "raman_active": false, "kinetic_energy": "H 94%", "motion": "stretches O–H"}, {"frequency_cm-1": 3839, "symmetry": "A1g", "relative_intensity": null, "raman_active": true, "kinetic_energy": "H 94%", "motion": "stretches O–H"}]}, "ground_state": {"method": "r²SCAN+rVV10", "program": "dft", "energy_above_hull_meV_per_atom": 0, "magnetic_order": "none"}, "notes_on_the_results": {"notes": ["The Born charges, as means over directions and each element's atoms, are 2.55 for Ba, −1.54 for O, 0.65 for H and −1.19 for Br. A line's dipole needn't follow from the mean Born charges, since their principal values run from −1.91 to −1.22 for O and from 0.19 to 1.63 for H.", "A proton lies in a short hydrogen bond, which harmonic vibrations describe poorly."]}, "run_times": {"this_property": ["r²SCAN+rVV10 finite-difference Γ-point phonons with their ground state (20 atoms, 36 k-points): 35 s on 16 vCPUs (AMD EPYC).", "r²SCAN DFPT permittivity and Born charges with their ground state (20 atoms, 36 k-points, further k-points of its own for the field's response): 12 s on 16 vCPUs (AMD EPYC).", "Together these used 13 vCPU-minutes."]}}